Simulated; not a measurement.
{"formula": "Ba2SrPt2", "space_group": "P4/mbm", "property": "orbital make-up of the electronic states", "method": {"name": "r²SCAN, with Löwdin's projections of the states", "program": "our DFT code", "known_error": "In our tests on 61 crystals, our DFT code and VASP agreed within 0.05 eV on a centre and 1 point on a share nine times in ten, but another choice of orbitals often changes a share by 10 to 60% of itself, and typically moves a centre by 0.1 eV, or by 0.3 for an early metal's d and 0.7 for a metal's p."}, "notes": ["Our DFT code projects the states on free atoms' orbitals, made orthogonal by Löwdin's method, and our own script averages over energy, so counts and shares are approximate.", "A shell's centre is the mean energy of the middle 80% of its filled states, over all its element's atoms, and its marks are the means around their 10% and 90% points. Its count includes its share of the bonds, so a formally empty shell has one too.", "Energies are from the Fermi level, and states are counted down to −12 eV, or −17 for Ba 5p. A shell may have gaps between its marks, so its centre is a mean and needn't be a level. Weight in a distant band can pull a mark far out, and the centre too.", "Densities of states are of both spins, and are converged to about 5%, except beside narrow peaks and in dips. Those at the Fermi level are averaged over about 0.1 eV, so beside a steep edge they take in its tail.", "The rest of the states lies in shells that aren't named, such as most elements' outer s, or in no orbital, as between the atoms. Most metals' empty p shells aren't projected on, so their neighbours' counts and shares take in part of that weight.", "The empty d shells of Ba and Sr are projected on for the shares, and not for the counts.", "The d shells of Ba and Sr are wide enough to take in part of the neighbours' states, so their weight at the Fermi level can be too high.", "These states are calculated without spin–orbit coupling, which would split Ba 5p and Pt 5d."], "structure": {"cell": {"a": 8.504, "c": 4.419}, "sites": [["Ba", "4g", 0.1503, 0.6503, 0], ["Sr", "2b", 0, 0, 0.5], ["Pt", "4h", 0.3474, 0.8474, 0.5]], "relaxed_in": "r²SCAN", "starting_structure": "a calculated one from the Alexandria database"}, "values": {"filled_shells": {"Ba 5p": {"electrons_per_atom": 6.0, "centre_eV": -13.72, "lower_mark_eV": -14.1, "upper_mark_eV": -13.4}, "Pt 5d": {"electrons_per_atom": 9.6, "centre_eV": -2.47, "lower_mark_eV": -2.9, "upper_mark_eV": -2.0}}, "states_at_the_fermi_level_per_eV_per_atom": 0.31, "mean_states_per_eV_per_atom_in_ranges_from_the_fermi_level": {"−1.5 to 0 eV": 0.27, "−0.3 to 0 eV": 0.56, "0 to 0.3 eV": 0.21, "0 to 1.5 eV": 0.69}, "shares_at_the_fermi_level_percent": {"Ba 5d": 41, "Sr 4d": 19, "Pt 5d": 8, "the rest": 33}, "states_at_the_fermi_level_per_eV_per_atom_of_its_element": {"Ba 5d": 0.31, "Sr 4d": 0.29, "Pt 5d": 0.06}}, "ground_state": {"method": "r²SCAN", "program": "our DFT code", "energy_above_hull_meV_per_atom": 60, "magnetic_order": "none"}, "notes_on_the_results": {"notes": ["Within 1.5 eV of the Fermi level the density of states, per eV and atom and averaged over about 0.1 eV, is highest (1.51) at the upper end of that range. Unaveraged, it is under 0.002, as in a gap or a very light band, from about −1.68 to −1.08 eV."]}, "run_times": {"this_property": ["Our DFT code, r²SCAN single point with density of states, 2 runs (10 atoms, 128 k-points, 960-point k-mesh for the density of states): 25 to 43 s each on 16 vCPUs.", "Of these, the runs added for the analysis of the shells (methods run: r²SCAN) used 11 vCPU-minutes.", "Of these, the runs added for the analysis of the Fermi level (methods run: r²SCAN) used 6.7 vCPU-minutes.", "A calculation may also rest on runs that weren't added for it."]}}